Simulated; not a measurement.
{"formula": "Ti8ZnSb2", "space_group": "C2/m", "property": "electric field gradients and quadrupole couplings", "method": {"name": "r²SCAN", "program": "dft", "known_error": "In our tests on 74 crystals, none a known magnet or with a U, 83 quadrupole couplings lay typically 10% from the measured ones, but small ones can be far off, and in four salts with nearly degenerate d orbitals Fe's Mössbauer splittings were mostly 1.6 to 3 times too large."}, "notes": ["The gradients are for atoms at rest. Vzz is the tensor's principal value of largest size. A coupling is the size of eQVzz/h, for the isotope's tabulated quadrupole moment Q (Stone, IAEA, INDC(NDS)-0833, 2021). A site's number counts its element's sites in the structure's order.", "Spin–orbit coupling is left out, which can move the gradients at and beside Sb. In our tests it moved some heavy elements' by next to nothing, and Bi's in Bi₂Se₃ by over half.", "The gradients are those of the magnetic state, whose order, uneven filling of the orbitals or slight distortion can give a site a gradient or an asymmetry that the structure's symmetry forbids. Where it makes a site's atoms differ, the largest is given. An NQR line leaves out the hyperfine field of that order, which would split it.", "The remaining notes are on the crystal's structure and ground state.", "r²SCAN can give a metal moments that are too large, or that the real one lacks, and can choose the wrong order."], "caution": "Some of these results are doubtful; see the notes after them.", "structure": {"cell": {"a": 15.505, "b": 3.881, "c": 6.997, "beta": 110.63}, "sites": [["Ti", "4i", 0.0795, 0, 0.4449], ["Ti", "4i", 0.1738, 0, 0.9223], ["Ti", "4i", 0.3586, 0, 0.7941], ["Ti", "4i", 0.4592, 0, 0.2419], ["Zn", "2a", 0, 0, 0], ["Sb", "4i", 0.2921, 0, 0.337]], "relaxed_in": "r²SCAN", "starting_structure": "a calculated one from the Alexandria database"}, "values": {"sites": {"Ti1": {"Vzz_1e21_V_per_m2": -3.69, "asymmetry": 0.7, "isotope": "49Ti", "quadrupole_coupling_size_MHz": 22.0, "highest_NQR_line_MHz": 4.48}, "Ti2": {"Vzz_1e21_V_per_m2": 1.43, "asymmetry": 0.3, "isotope": "49Ti", "quadrupole_coupling_size_MHz": 8.53, "highest_NQR_line_MHz": 1.81}, "Ti3": {"Vzz_1e21_V_per_m2": -5.33, "asymmetry": 0.37, "isotope": "49Ti", "quadrupole_coupling_size_MHz": 31.9, "highest_NQR_line_MHz": 6.73}, "Ti4": {"Vzz_1e21_V_per_m2": -1.03, "asymmetry": 0.66, "isotope": "49Ti", "quadrupole_coupling_size_MHz": 6.17, "highest_NQR_line_MHz": 1.26}, "Zn": {"Vzz_1e21_V_per_m2": -1.14, "asymmetry": 0.2, "isotope": "67Zn", "quadrupole_coupling_size_MHz": 3.35, "highest_NQR_line_MHz": 0.998}, "Sb": {"Vzz_1e21_V_per_m2": 6.11, "asymmetry": 0.27, "Vzz_axis": "towards a neighbouring Ti", "isotope": "121Sb", "quadrupole_coupling_size_MHz": 80.2, "highest_NQR_line_MHz": 23.7}}}, "ground_state": {"method": "r²SCAN", "program": "dft", "energy_above_hull_meV_per_atom": 85, "magnetic_order": "antiferromagnetic"}, "notes_on_the_results": {"notes": ["By Löwdin's projections, Sb's p orbital along the axis of Vzz holds 1.29 electrons, and the two across it 1.32 each on average. These counts move charge from anions to cations, so they compare only between sites with like neighbours, and to about 0.03 electron. In our tests an imbalance of under 0.2 electron followed the gradient poorly.", "At Ti1, Ti2, Ti3, Ti4 and Zn, a coarser mesh of k-points may change the gradient by up to a quarter, or by 0.04 × 10²¹ V/m² where it is small.", "The remaining notes are on the crystal's structure and ground state.", "In its magnetic order, a distortion strains the crystal by up to 0.3% and shifts atoms by up to 0.01 Å, which is averaged out in the structure that is given."]}, "run_times": {"this_property": ["r²SCAN single point with electric field gradients, 2 runs (22 atoms, spin-polarised): 2.3 min (240 k-points) and 5.3 min (8×8×8 k-mesh) on 16 vCPUs (AMD EPYC).", "r²SCAN single point (22 atoms, 240 k-points, spin-polarised): 3.0 min on 16 vCPUs (AMD EPYC).", "Together these used 2.8 vCPU-hours."]}}